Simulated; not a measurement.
{"formula": "Cd2SeS", "space_group": "P-4m2", "property": "relaxed structure and formation energy", "method": {"name": "r²SCAN+rVV10", "program": "dft", "known_error": "On compounds with a large volume per atom in our tests, it missed measured formation enthalpies by 0.06 eV per atom and volumes by 1.7% on average. Its competing phases and elements may have used any of our builds. Put on one zero, their energies agreed within 0.13 meV per atom in nine of ten, but about one magnetic run in fifty ended in another state."}, "notes": ["A learned potential took the relaxation's first steps, and DFT finished it. No distortion of lower symmetry was looked for, except any that an order of spins or orbitals brings, so the crystal may be unstable against one.", "The hull is built from a list of measured and predicted phases of these elements, in the same method. Most of those were relaxed by a learned potential and then loosely by DFT, which in a few left the potential's cell as it was.", "The formation energy is relative to hcp Cd, trigonal Se and orthorhombic S₈.", "The gap in r²SCAN+rVV10 is typically 20 to 30% too narrow, by our tests."], "structure": {"cell": {"a": 4.226, "c": 5.973}, "sites": [["Cd", "2g", 0, 0.5, 0.2621], ["Se", "1a", 0, 0, 0], ["S", "1c", 0.5, 0.5, 0.5]], "relaxed_in": "r²SCAN+rVV10", "before_relaxation": {"source": "a calculated one from the Open Quantum Materials Database", "space_group": "P-4m2", "cell": {"a": 4.287, "c": 6.063}, "sites": [["Cd", "2g", 0, 0.5, 0.262], ["Se", "1a", 0, 0, 0], ["S", "1c", 0.5, 0.5, 0.5]]}}, "values": {"formation_energy_eV_per_atom": -0.749, "energy_above_hull_meV_per_atom": 7, "cohesive_energy_eV_per_atom": 2.86, "band_gap_eV": 1.21, "gap_is_direct": true, "least_direct_gap_eV": 1.21, "density_g_per_cm3": 5.23, "volume_Å3_per_atom": 26.66, "magnetic_order": "none", "dimensions_of_bonding": 3, "is_polar": false, "nearest_neighbours_Å": {"Cd–S": 2.55, "Cd–Se": 2.63}, "neighbours": {"Cd": "2 S at 2.55 Å and 2 Se at 2.63 Å [CdS₂Se₂ tetrahedron]", "Se": "4 Cd at 2.63 Å", "S": "4 Cd at 2.55 Å"}, "lowest_mixture_of_other_formulas": [{"formula": "CdS", "space_group": "P6_3mc", "share_of_atoms": 0.5, "formation_energy_eV_per_atom": -0.786, "structure_is_from": "the Materials Project"}, {"formula": "CdSe", "space_group": "P6_3mc", "share_of_atoms": 0.5, "formation_energy_eV_per_atom": -0.726, "structure_is_from": "the Materials Project"}], "energy_above_that_mixture_meV_per_atom": 7}, "notes_on_the_results": {"notes": ["Through its 2 Se and 2 S, Cd shares corners with 12 Cd (Cd–S/Se–Cd 107 to 112°).", "Another structure of this formula, one from the Materials Project in space group P3m1, lies 1 meV per atom above the crystal, which counts as a tie, and has nearly the same volume.", "No moments survive from a start with parallel spins.", "The band gap is direct, at Γ."]}, "run_times": {"relaxation_and_ground_state": ["The learned potential PET-MAD, first guess at the structure, which DFT may not use (4 atoms): 13 s on 4 vCPUs (AMD EPYC).", "r²SCAN+rVV10 single point, 2 runs (4 atoms): 5 s (96 k-points, spin-polarised) and 22 s (392 k-points) on 4 vCPUs.", "r²SCAN+rVV10 relaxation (4 atoms, 96 k-points, 7 steps): 8 s on 4 vCPUs (AMD EPYC).", "r²SCAN+rVV10 single point with band energies, 2 runs (4 atoms, 96 k-points): 3 s (bands at 3 k-points) and 6 s (bands at 78 k-points) on 4 vCPUs (AMD EPYC).", "Together these used 3.8 vCPU-minutes."]}}